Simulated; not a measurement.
{"formula": "Co2N", "space_group": "Pnnm", "property": "Raman spectrum", "method": {"name": "harmonic modes at Γ, from force constants by displacements in r²SCAN", "program": "The DFT code, with our own scripts for the modes and their symmetries", "known_error": "In our tests on 8 metals, half of 23 measured Raman lines were met within 2.1%, but three were 13 to 15% off."}, "notes": ["The lines' areas aren't calculated.", "The magnetic order has less symmetry than the atoms, and the modes are averaged over its domains, so any splitting that it causes is left out.", "Scattering by magnons is left out.", "The k-points can move a metal's low modes far: in our tests a denser mesh raised one by half in one metal, and made a large imaginary one real in another.", "The remaining notes are on the crystal's structure and ground state.", "r²SCAN can give a metal moments that are too large, or that the real one lacks, and can choose the wrong order.", "r²SCAN puts the magnetic metals Cr, Fe and Co too low in energy beside many of their compounds, so this crystal's energy above the hull may be too high."], "caution": "Some of these results are doubtful; see the notes after them.", "structure": {"cell": {"a": 4.297, "b": 4.575, "c": 2.796}, "sites": [["Co", "4g", 0.2603, 0.3274, 0], ["N", "2a", 0, 0, 0]], "relaxed_in": "r²SCAN", "starting_structure": "a measured one from the Crystallography Open Database"}, "values": {"lines_allowed_by_symmetry": 6, "strongest_line_cm-1": null, "strongest_line_percent_of_area": null, "strongest_line_efficiency_1e-9_per_cm_per_sr": null, "total_efficiency_1e-9_per_cm_per_sr": null, "lines": [{"frequency_cm-1": 97, "symmetry": "Ag", "kinetic_energy_and_motion": "Co 100%"}, {"frequency_cm-1": 197, "symmetry": "B1g", "kinetic_energy_and_motion": "Co 100%"}, {"frequency_cm-1": 199, "symmetry": "B2g", "kinetic_energy_and_motion": "Co 100%"}, {"frequency_cm-1": 207, "symmetry": "B3g", "kinetic_energy_and_motion": "Co 100%"}, {"frequency_cm-1": 211, "symmetry": "Ag", "kinetic_energy_and_motion": "Co 100%"}, {"frequency_cm-1": 355, "symmetry": "B1g", "kinetic_energy_and_motion": "Co 100%"}], "optical_modes_by_where_symmetry_allows_them": {"Raman": "2Ag + 2B1g + B2g + B3g", "infrared": "B1u + 3B2u + 3B3u", "neither Raman nor infrared": "2Au"}}, "ground_state": {"method": "r²SCAN", "program": "dft", "energy_above_hull_meV_per_atom": 197, "magnetic_order": "antiferromagnetic"}, "notes_on_the_results": {"notes": ["In r²SCAN the crystal has no gap, so any laser would be in resonance.", "A separate calculation of its harmonic spectrum, by frozen waves, found no imaginary mode at its own wavevectors.", "The remaining notes are on the crystal's structure and ground state.", "In its magnetic order, a distortion shifts atoms by up to 0.01 Å, which is averaged out in the structure that is given."]}, "run_times": {"this_property": ["r²SCAN finite-difference Γ-point phonons with their ground state (12 atoms, 768 k-points, spin-polarised): 49 min on 16 vCPUs (AMD EPYC)."]}}